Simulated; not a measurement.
{"formula": "Ba2LaCu4O8", "space_group": "Cmmm", "property": "band gap", "method": {"name": "HSE06, without phonons or spin–orbit coupling", "program": "dft", "known_error": "In our tests HSE06 left no gap in two magnets that are measured to have one of about 1 eV or more."}, "notes": ["The calculation keeps the crystal's symmetry, so it could miss a gap that needs orbitals or charges to order, or atoms to pair.", "The remaining notes are on the crystal's structure and ground state.", "Without a U, r²SCAN can turn an insulating oxide or halide with moments into a metal.", "r²SCAN can give a metal moments that are too large, or that the real one lacks, and can choose the wrong order."], "caution": "Some of these results are doubtful; see the notes after them.", "structure": {"cell": {"a": 3.891, "b": 27.331, "c": 3.931}, "sites": [["Ba", "4i", 0, 0.1371, 0], ["La", "2a", 0, 0, 0], ["Cu", "4j", 0, 0.2866, 0.5], ["Cu", "4j", 0, 0.4339, 0.5], ["O", "4i", 0, 0.4416, 0], ["O", "4j", 0, 0.0574, 0.5], ["O", "4j", 0, 0.2183, 0.5], ["O", "4j", 0, 0.3529, 0.5]], "relaxed_in": "r²SCAN", "starting_structure": "a calculated one, made by putting other elements into a structure from the Materials Project or the Crystallography Open Database and relaxing it with the learned potential PET-OMat"}, "values": {"band_gap_eV": 0.0, "sizes_of_the_largest_moments_within_atomic_spheres_μB": {"Cu": 0.69}}, "ground_state": {"method": "r²SCAN", "program": "dft", "energy_above_hull_meV_per_atom": 0, "band_gap_eV": 0.0, "magnetic_order": "antiferromagnetic"}, "notes_on_the_results": {"notes": ["HSE06's run for the gap ends with other moments than the ground state's: the moment on one Cu goes from 0.03 to 0.41 μB."]}, "run_times": {"this_property": ["HSE06 single point with band energies, 2 runs (30 atoms, 48 k-points, bands at 5 k-points, spin-polarised): 1.8 to 1.9 min each on 32 vCPUs (AMD EPYC).", "PBEsol+U single point, 2 runs (30 atoms, 9 k-points, spin-polarised): 8 to 10 s each on 4 vCPUs (AMD EPYC).", "PBEsol+U search for the lowest filling of the orbitals (30 atoms, 9 k-points, spin-polarised, light settings): 69 s on 4 vCPUs (AMD EPYC).", "Together these used 2.1 vCPU-hours."]}}